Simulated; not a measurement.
{"formula": "La4Au2O9", "space_group": "Pbcn", "property": "relaxed structure and formation energy", "method": {"name": "r²SCAN", "program": "our DFT code", "known_error": "On oxides and halides in our tests, it missed measured formation enthalpies by 0.07 eV per atom and volumes by 1% on average. Its competing phases and elements may have used one too. Put on one zero, their energies agreed within 0.13 meV per atom in nine of ten, but about one magnetic run in fifty ended in another state."}, "notes": ["A learned potential took the relaxation's first steps, and DFT finished it. No distortion of lower symmetry was looked for, except any that an order of spins or orbitals brings, so the crystal may be unstable against one.", "The values with spin–orbit coupling rest on a further run, with no atom moved. All the others leave it out. In our tests on six compounds, our DFT code and VASP differed by 0.01 eV per atom on average in the coupling's effect on the formation energy.", "The hull is built from a list of measured and predicted phases of these elements, in the same method. Most of those were relaxed by a learned potential and then loosely by DFT, which in a few left the potential's cell as it was.", "In our tests the cohesive energies of 22 transition metals missed by 0.4 eV per atom on average, and a compound carries its elements' errors in proportion.", "A label such as La1 counts that element's sites, in the structure's order.", "The formation energy is relative to double hcp La, fcc Au and O₂ molecules.", "Our list of phases has no other structure of this formula, so none was compared.", "In our tests on compounds of Rh, Ir, Pd, Pt or Au with oxygen or a halogen, the gap in r²SCAN was typically 30 to 50% narrower than HSE06's, which may itself be too wide."], "structure": {"cell": {"a": 12.121, "b": 6.342, "c": 12.123}, "sites": [["La", "8d", 0.0111, 0.243, 0.089], ["La", "8d", 0.1598, 0.1989, 0.7641], ["Au", "8d", 0.229, 0.4217, 0.511], ["O", "4c", 0, 0.0228, 0.25], ["O", "8d", 0.0799, 0.391, 0.5859], ["O", "8d", 0.1181, 0.0554, 0.9475], ["O", "8d", 0.1643, 0.4436, 0.356], ["O", "8d", 0.1991, 0.1189, 0.1566]], "relaxed_in": "r²SCAN", "before_relaxation": {"source": "a measured one from the Crystallography Open Database", "space_group": "Pbcn", "cell": {"a": 12.122, "b": 6.32, "c": 12.107}, "sites": [["La", "8d", 0.0112, 0.2427, 0.089], ["La", "8d", 0.1597, 0.1991, 0.7643], ["Au", "8d", 0.229, 0.4212, 0.5114], ["O", "4c", 0, 0.0216, 0.25], ["O", "8d", 0.0809, 0.3882, 0.5872], ["O", "8d", 0.1178, 0.0559, 0.9481], ["O", "8d", 0.1638, 0.4444, 0.3559], ["O", "8d", 0.1991, 0.1207, 0.1566]]}}, "values": {"formation_energy_eV_per_atom": -2.635, "energy_above_hull_meV_per_atom": 7, "cohesive_energy_eV_per_atom": 5.84, "band_gap_eV": 2.43, "gap_is_direct": true, "least_direct_gap_eV": 2.43, "density_g_per_cm3": 7.79, "volume_Å3_per_atom": 15.53, "magnetic_order": "none", "formation_energy_with_spin_orbit_eV_per_atom": -2.649, "band_gap_with_spin_orbit_eV": 2.42, "least_direct_gap_with_spin_orbit_eV": 2.42, "dimensions_of_bonding": 3, "is_polar": false, "nearest_neighbours_Å": {"Au–O": 1.98, "La–O": 2.4}, "neighbours": {"La1 and La2": "7 O at 2.40 to 2.66 Å", "Au": "4 O at 1.98 to 2.04 Å [AuO₄ square, angles 87 to 94°]", "O1": "4 La at 2.40 Å", "O2, O3, O4 and O5": "1 Au at 1.98 to 2.04 Å and 3 La at 2.44 to 2.66 Å"}, "shortest_distances_of_other_pairs_Å": {"Au–Au": 3.21, "La–Au": 3.35, "La–La": 3.77}, "lowest_mixture_of_other_formulas": [{"formula": "La3AuO6", "space_group": "P2/m", "share_of_atoms": 0.667, "formation_energy_eV_per_atom": -2.917, "structure_is_by_analogy": true}, {"formula": "LaAuO3", "space_group": "Pbcm", "share_of_atoms": 0.333, "formation_energy_eV_per_atom": -2.09, "structure_is_from": "the Materials Project"}], "energy_above_that_mixture_meV_per_atom": 7}, "measured": ["Measured at an unlisted temperature: a = 12.122 Å, b = 6.320 Å and c = 12.107 Å (Ralle and Jansen, Journal of Alloys and Compounds, 1994; COD 1510442). The relaxed volume is 0.5% larger. In the measured cell, the relaxed fractional coordinates put every atom within 0.03 Å of its measured place.", "Measured: volume 15.46 Å³/atom (diffraction)."], "notes_on_the_results": {"notes": ["Through its 7 O, each La shares edges with 4 La and 2 Au, and corners with 7 La and 2 Au. Through its 4 O, Au shares edges with 4 La, and corners with 4 La.", "The relaxed crystal is itself among the listed phases, one from the Materials Project, and the Materials Project or the COD lists a sample in its space group.", "No moments survive from a start with parallel spins.", "The band gap is direct, at Γ."]}, "run_times": {"relaxation_and_ground_state": ["The learned potential PET-MAD, first guess at the structure, which DFT may not use (60 atoms): 20 s on 4 vCPUs (Intel Xeon).", "Our DFT code, r²SCAN single point, 2 runs (60 atoms): 27 s (12 k-points, spin-polarised) and 40 s (54 k-points) on 16 vCPUs (AMD EPYC).", "Our DFT code, r²SCAN single point (60 atoms, 12 k-points): 59 s on 4 vCPUs (AMD EPYC).", "Our DFT code, r²SCAN relaxation (60 atoms, 12 k-points, 6 steps): 28 s on 16 vCPUs (AMD EPYC).", "Our DFT code, r²SCAN single point with band energies, 2 runs (60 atoms, 12 k-points): 27 s (bands at 10 k-points) and 82 s (bands at 51 k-points) on 16 vCPUs (AMD EPYC).", "Our DFT code, r²SCAN+SOC single point with band energies (60 atoms, 12 k-points, bands at 13 k-points): 2.1 min on 16 vCPUs (AMD EPYC).", "Together these used 94 vCPU-minutes."]}}